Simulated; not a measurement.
{"formula": "MgCd4S5", "space_group": "R3m", "property": "a calculation that gave no result", "of": {"calculation": "a switching path"}, "method": {"name": "a switching path, for the crystal as relaxed in r²SCAN+rVV10", "program": "The DFT code for the ground state"}, "notes": ["The remaining notes are on the crystal's structure and ground state.", "The gap in r²SCAN+rVV10 is typically 20 to 30% too narrow, by our tests."], "structure": {"cell": {"a": 4.108, "c": 50.325}, "sites": [["Mg", "3a", 0, 0, 0], ["Cd", "3a", 0, 0, 0.2], ["Cd", "3a", 0, 0, 0.398], ["Cd", "3a", 0, 0, 0.6008], ["Cd", "3a", 0, 0, 0.7991], ["S", "3a", 0, 0, 0.1497], ["S", "3a", 0, 0, 0.3476], ["S", "3a", 0, 0, 0.5506], ["S", "3a", 0, 0, 0.7488], ["S", "3a", 0, 0, 0.9515]], "relaxed_in": "r²SCAN+rVV10", "starting_structure": "a calculated one from the Alexandria database"}, "ground_state": {"method": "r²SCAN+rVV10", "program": "dft", "energy_above_hull_meV_per_atom": 16, "magnetic_order": "none"}, "notes_on_the_results": {"notes": ["The polarisation would be the change from a reference, a non-polar structure halfway to the reversed crystal, and each one that DFT was given couldn't be relaxed, or changed too far as it relaxed. The search found only far references, which take a large shear, or a shift of over 1.2 Å for some atom or 0.56 Å as a root mean square. A real crystal may well not switch by so long a route. Of three far references that were found, DFT was given only the nearest two."]}, "run_times": {"this_calculation": ["The learned potential PET-OMat, screening of polarisation-switching paths (10 atoms, 3 paths): 15 s on 4 vCPUs (Intel Xeon).", "r²SCAN+rVV10 relaxation, 6 runs (10 atoms): from 6 s (48 k-points, 4 steps) to 29 s (48 k-points, 14 steps) on 16 vCPUs, summing to 84 s.", "Together these used 23 vCPU-minutes."]}}